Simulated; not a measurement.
{"formula": "BiScO4", "space_group": "P2/c", "property": "Seebeck coefficient against doping and temperature", "of": {"carriers": "holes"}, "method": {"name": "Boltzmann equation at a constant relaxation time, on r²SCAN's bands with spin–orbit coupling", "program": "The DFT code and BoltzTraP2 26.3.1", "known_error": "In our only tests with gaps over 1 eV in r²SCAN, on three oxides and TiCoSb, whose gaps reach 2.2 eV, it fell short of all 14 measured coefficients, typically by a third."}, "notes": ["BoltzTraP2 interpolated the bands from 299 k-points that symmetry leaves distinct, and misses further points near the edges by about 1 meV.", "Each mass is that of one parabolic band with as many holes and the same conductivity or Seebeck coefficient.", "The values without an axis are for grains of all orientations side by side. In so low a symmetry the axes are the conductivity's principal ones, which are found anew at each doping and temperature.", "While one sign of carrier conducts, the coefficient depends on how the relaxation time changes with energy, and not on its length. The second set of values has scattering in proportion to the density of states, which in doped crystals missed measurements by more, nearly always falling short, and sometimes had the wrong sign.", "Doping only moves the Fermi level in the static crystal's bands, which is crude at 10²¹ per cm³. Phonon drag and polarons are left out, and whether the crystal can be so doped or so heated isn't calculated.", "The remaining notes are on the crystal's structure and ground state.", "The gap in r²SCAN is typically 20 to 30% too narrow, by our tests."], "caution": "Some of these results are doubtful; see the notes after them.", "structure": {"cell": {"a": 4.903, "b": 5.804, "c": 5.324, "beta": 91.31}, "sites": [["Bi", "2e", 0, 0.1751, 0.25], ["Sc", "2f", 0.5, 0.6643, 0.25], ["O", "4g", 0.2291, 0.1057, 0.9253], ["O", "4g", 0.2723, 0.3964, 0.4205]], "relaxed_in": "r²SCAN", "starting_structure": "a calculated one from the Open Quantum Materials Database"}, "values": {"net_doping_per_cm3": [1e+18, 1e+19, 1e+20, 1e+21], "seebeck_coefficient_microvolt_per_K": {"300 K": [728, 530, 334, 156], "600 K": [816, 618, 420, 227], "900 K": [860, 665, 467, 271]}, "seebeck_coefficient_with_scattering_by_density_of_states_microvolt_per_K": {"300 K": [641, 443, 252, 95], "600 K": [750, 551, 354, 167], "900 K": [674, 610, 414, 220]}, "seebeck_coefficient_by_axis_microvolt_per_K": {"best conducting": {"300 K": [735, 537, 341, 157], "600 K": [813, 615, 417, 222], "900 K": [850, 653, 455, 258]}, "second": {"300 K": [714, 516, 321, 152], "600 K": [822, 624, 427, 237], "900 K": [876, 683, 485, 291]}, "third": {"300 K": [730, 532, 337, 156], "600 K": [816, 618, 420, 227], "900 K": [862, 669, 470, 275]}}, "conductivity_over_relaxation_time_1e18_per_ohm_m_s": {"300 K": [0.0092, 0.092, 0.91, 8.3], "600 K": [0.0067, 0.067, 0.66, 6.2], "900 K": [0.0051, 0.05, 0.5, 4.8]}, "conductivity_over_relaxation_time_by_axis_1e18_per_ohm_m_s": {"best conducting": {"300 K": [0.014, 0.14, 1.4, 13], "600 K": [0.01, 0.1, 1.0, 9.7], "900 K": [0.0076, 0.076, 0.75, 7.1]}, "second": {"300 K": [0.008, 0.08, 0.78, 6.6], "600 K": [0.0056, 0.056, 0.56, 5.2], "900 K": [0.0045, 0.045, 0.45, 4.3]}, "third": {"300 K": [0.0055, 0.055, 0.55, 5.1], "600 K": [0.004, 0.04, 0.4, 3.8], "900 K": [0.0031, 0.031, 0.31, 2.9]}}, "undoped_seebeck_coefficient_microvolt_per_K": {"900 K": -746}, "undoped_seebeck_coefficient_with_scattering_by_density_of_states_microvolt_per_K": {"900 K": -851}, "undoped_seebeck_coefficient_by_axis_microvolt_per_K": {"best conducting": {"900 K": -781}, "second": {"900 K": -803}, "third": {"900 K": -544}}, "undoped_conductivity_over_relaxation_time_1e18_per_ohm_m_s": {"900 K": 0.00069}, "undoped_conductivity_over_relaxation_time_by_axis_1e18_per_ohm_m_s": {"best conducting": {"900 K": 0.00084}, "second": {"900 K": 0.00083}, "third": {"900 K": 0.00039}}, "undoped_carriers_of_each_sign_per_cm3": {"900 K": 1.3e+16}, "fermi_level_below_the_valence_band_top_eV": {"300 K": [-0.15, -0.09, -0.03, 0.05], "600 K": [-0.37, -0.25, -0.13, 0.0], "900 K": [-0.61, -0.44, -0.26, -0.07]}, "conductivity_mass_in_electron_masses": {"300 K": [3.1, 3.1, 3.1, 3.4], "600 K": [4.2, 4.2, 4.3, 4.5], "900 K": [5.6, 5.6, 5.6, 5.9]}, "seebeck_mass_in_electron_masses": {"300 K": [6.1, 6.2, 6.2, 6.4], "600 K": [6.1, 6.1, 6.1, 6.0], "900 K": [5.9, 5.9, 5.9, 5.8]}, "highest_power_factor_over_relaxation_time_1e10_W_per_m_K2_s": {"300 K": 20, "600 K": 32, "900 K": 35}, "doping_at_that_power_factor_per_cm3": {"300 K": 1e+21, "600 K": 1e+21, "900 K": 1e+21}, "seebeck_coefficient_at_that_power_factor_microvolt_per_K": {"300 K": 156, "600 K": 227, "900 K": 271}, "gap_of_these_bands_eV": 1.6}, "ground_state": {"method": "r²SCAN", "program": "dft", "energy_above_hull_meV_per_atom": 23, "magnetic_order": "none"}, "notes_on_the_results": {"notes": ["The bands have a gap of 1.60 eV, against a gap of 1.56 eV without spin–orbit coupling.", "Within 0.3 eV of their top, the valence bands have maxima at a point near k = (0.38, 0, −0.14) (2 valleys), at the zone-boundary point k = (0, 0.5, 0) (one valley, 0.03 eV lower), at the zone-boundary point k = (0.5, 0, 0) (one valley, 0.22 eV lower), at a point near k = (0.04, 0, −0.19) (2 valleys, 0.26 eV lower) and further off at other points. Here k is in the reciprocal axes of the conventional cell. Valleys with a barrier of under 15 meV between them count as one.", "At 900 K and light doping, the undoped crystal's own electrons and holes shrink the second set's values, which then hang on the gap.", "The undoped values hang on the gap, and the coefficient above all on the assumption that electrons and holes have the same relaxation time. At 900 K they hold only for a perfect crystal, since a real one's defects can outnumber so few carriers. At 900 K the coefficient can be tens of μV/K off, since the sums count no state over 18 kT from the Fermi level. At 300 and 600 K the gap is too wide for the sums to give them.", "The highest power factor is sought among the dopings of 10¹⁷ to 10²¹ per cm³ that give the coefficient the carriers' own sign, and leave the Fermi level within 0.5 eV of the gap. At 300, 600 and 900 K it is still rising at one of those limits."]}, "run_times": {"this_property": ["r²SCAN+SOC single point with band energies, 3 runs (12 atoms, 60 k-points): from 12 s (bands at 47 k-points) to 22 s (bands at 202 k-points) on 16 vCPUs (AMD EPYC), summing to 50 s.", "BoltzTraP2, band interpolation and Boltzmann transport (12 atoms, 12 bands, 299 irreducible k-points): 8 s on 4 vCPUs (AMD EPYC).", "BoltzTraP2, band interpolation and search for valleys (12 atoms, 12 bands, 299 irreducible k-points): 4 s on 4 vCPUs (AMD EPYC).", "Together these used 14 vCPU-minutes."]}}